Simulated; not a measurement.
{"formula": "CaGa2O(BO3)2", "space_group": "R32", "property": "dielectric response", "method": {"name": "r²SCAN perturbation theory, at 0 K", "program": "dft", "known_error": "In our tests against measurements, in r²SCAN, electronic permittivities of main-group and closed-shell compounds were typically 4% too high (65 crystals)."}, "notes": ["The indices and the reflectance, at normal incidence, hold well below the gap and above the vibrations, and the polarisability is by Clausius and Mossotti's relation. A single permittivity is a mean over directions, and the single index and the reflectance follow from the mean electronic permittivity. The principal indices are listed lowest first, and the birefringence is their spread.", "Tensors have x along a and y in the plane of a and b, and a Born tensor is that of the atom at its site's listed position, with a row for each direction of the field. An element's sites are numbered in the structure's order.", "The listed frequencies are harmonic, at Γ and transverse, with each degenerate set given once, and a negative one is imaginary. Stability away from Γ wasn't calculated.", "The remaining notes are on the crystal's structure and ground state.", "The gap in r²SCAN is typically 20 to 30% too narrow, by our tests."], "structure": {"cell": {"a": 4.85, "c": 24.282}, "sites": [["Ca", "3a", 0, 0, 0], ["Ga", "6c", 0, 0, 0.4282], ["B", "6c", 0, 0, 0.2688], ["O", "3b", 0, 0, 0.5], ["O", "18f", 0.0198, 0.2923, 0.2708]], "relaxed_in": "r²SCAN", "starting_structure": "a calculated one, made by putting other elements into a structure from the Materials Project or the Crystallography Open Database and relaxing it with the learned potential PET-OMat"}, "values": {"static_permittivity": null, "electronic_permittivity": 2.58, "ionic_permittivity": null, "refractive_index": 1.61, "principal_refractive_indices": [1.578, 1.621, 1.621], "birefringence": 0.042, "reflectance_below_the_gap": 0.054, "electronic_polarisability_Å3_per_formula_unit": 13.6, "static_permittivity_tensor": null, "electronic_permittivity_tensor": [[2.63, 0, 0], [0, 2.63, 0], [0, 0, 2.49]], "born_charges_e": [{"site": "Ca", "mean": 2.39, "tensor": [[2.34, 0, 0], [0, 2.34, 0], [0, 0, 2.51]]}, {"site": "Ga", "mean": 2.82, "tensor": [[2.69, 0.16, 0], [-0.16, 2.69, 0], [0, 0, 3.09]]}, {"site": "B", "mean": 2.08, "tensor": [[2.86, 0.39, 0], [-0.39, 2.86, 0], [0, 0, 0.51]]}, {"site": "O1", "mean": -1.69, "tensor": [[-1.07, 0, 0], [0, -1.07, 0], [0, 0, -2.93]]}, {"site": "O2", "mean": -1.75, "tensor": [[-1.54, 0.21, 0.23], [0.38, -2.58, 0.18], [0.24, 0.21, -1.13]]}], "infrared_active_frequencies_cm-1": [-57, 84, 182, 207, 208, 252, 274, 394, 407, 442, 692, 692, 727, 986, 1010, 1258, 1270], "permittivity_that_each_adds": null, "other_optical_frequencies_cm-1": [231, 342, 486, 752, 989], "highest_polar_longitudinal_frequency_cm-1": 1386}, "ground_state": {"method": "r²SCAN", "program": "dft", "energy_above_hull_meV_per_atom": 47, "magnetic_order": "none"}, "notes_on_the_results": {"notes": ["The static permittivity is too unsure to count as a result. A vibration at Γ is imaginary, at 57i cm⁻¹, so in r²SCAN the crystal would distort, unless zero-point motion or heat holds it. The ions' response holds only at a minimum. Moving the atoms along the vibration at 57i cm⁻¹ would lower the space group to C2, or further, depending on how its components are combined. From the electrons and the real vibrations alone, the static permittivity would be 6.64 in the plane of a and b and 4.96 along c, with a mean of 6.08. That leaves out a polar vibration that came out imaginary or at zero, so a real crystal's value may be far higher for a field along that vibration's dipole.", "The lowest optical vibration's kinetic energy is 89% O, and the highest one's 74% B and 26% O.", "By site, the lowest vibration's kinetic energy is 50% O1 and 39% O2."]}, "run_times": {"this_property": ["r²SCAN DFPT Γ-point phonons, permittivity and Born charges with their ground state (12 atoms, 64 k-points, further k-points of its own for the field's response): 30 s on 16 vCPUs (Intel Xeon)."]}}